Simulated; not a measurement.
{"formula": "Mn2Fe", "space_group": "P-62m", "property": "plasma frequency and Fermi velocity", "method": {"name": "r²SCAN", "program": "The DFT code and BoltzTraP2 26.3.1", "known_error": "In our tests on 28 metals, its plasma frequencies missed the measured ones by 13% in the median and were mostly too high, most of all in the magnets Fe and FeSn, at 1.7 and 2.6 times the measured."}, "notes": ["BoltzTraP2 interpolated the bands from 156 irreducible k-points. The sums over the Fermi surface are at 300 K, without spin–orbit coupling. The plasma frequency is Drude's, unscreened. All electrons are taken to have one mean free path λ, which isn't calculated. Correlations that make electrons heavier are left out.", "These are the figures of the magnetic order that is given, and can change much with that order.", "The remaining notes are on the crystal's structure and ground state.", "r²SCAN puts the magnetic metals Cr, Fe and Co too low in energy beside many of their compounds, so one that has been made can seem unstable, most of all where that element is among its competing phases.", "r²SCAN can give a metal moments that are too large, or that the real one lacks, and can choose the wrong order.", "r²SCAN's large moments on Mn made several metals' volumes over 5% too large in our tests."], "caution": "The crystal's structure or ground state is in some doubt; see the notes after the results.", "values": {"plasma_frequency_eV": 4.61, "rms_fermi_velocity_1e5_m_per_s": 5.36, "resistivity_times_mean_free_path_1e-16_ohm_m2": 17.8, "lowest_plasma_frequency_eV": 4.31, "highest_plasma_frequency_eV": 5.14, "resistivity_times_mean_free_path_along_best_axis_1e-16_ohm_m2": 13.5, "resistivity_times_mean_free_path_along_worst_axis_1e-16_ohm_m2": 21.2, "spin_polarisation_of_current_percent": 97}, "structure": {"cell": {"a": 7.42, "c": 2.626}, "sites": [["Mn", "3f", 0.3554, 0, 0], ["Mn", "3g", 0.6901, 0, 0.5], ["Fe", "1a", 0, 0, 0], ["Fe", "2d", "1/3", "2/3", 0.5]], "relaxed_in": "r²SCAN", "starting_structure": "a calculated one from the Alexandria database"}, "ground_state": {"method": "r²SCAN", "program": "dft", "energy_above_hull_meV_per_atom": 151, "magnetic_order": "ferromagnetic"}, "notes_on_the_results": {"notes": ["The plasma frequency is 4.31 eV in the ab plane and 5.14 along c, with a root mean square of 4.61.", "The resistivity times λ is 21.2 × 10⁻¹⁶ Ω m² in the ab plane and 13.5 along c, with a harmonic mean of 17.8.", "The mean plasma frequency is 4.58 eV for the majority spin and 0.52 eV for the minority spin, which add in squares. In these sums the two spins have 0.16 and 0.24 states per eV and atom, with root-mean-square velocities of 8.44 and 0.78 × 10⁵ m/s. With one relaxation time, the current's spin polarisation is 97%, in favour of the majority spin.", "The remaining notes are on the crystal's structure and ground state.", "Another structure of this formula, one from Alexandria in space group I4/mmm, lies 100 meV per atom below the crystal."]}, "run_times": {"this_property": ["r²SCAN single point with band energies, 3 runs (9 atoms, 931 k-points, spin-polarised): from 37 s (bands at 80 k-points) to 57 s (bands at 320 k-points) on 16 vCPUs (Intel Xeon), summing to 2.2 min.", "BoltzTraP2, band interpolation and Boltzmann transport, 2 runs (9 atoms, 15 bands): 20 s (80 irreducible k-points) and 21 s (156 irreducible k-points) on 4 vCPUs (AMD EPYC).", "Together these used 38 vCPU-minutes."]}}